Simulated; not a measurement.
{"formula": "HgBiAs", "space_group": "P3m1", "property": "orbital make-up of the electronic states", "method": {"name": "r²SCAN+rVV10, with Löwdin's projections of the states", "program": "our DFT code", "known_error": "In our tests on 61 crystals, our DFT code and VASP agreed within 0.05 eV on a centre and 1 point on a share nine times in ten, but another choice of orbitals often changes a share by 10 to 60% of itself, and typically moves a centre by 0.1 eV, or by 0.3 for an early metal's d and 0.7 for a metal's p."}, "notes": ["Our DFT code projects the states on free atoms' orbitals, made orthogonal by Löwdin's method, and our own script averages over energy, so counts and shares are approximate.", "A shell's centre is the mean energy of the middle 80% of its filled states, over all its element's atoms, and its marks are the means around their 10% and 90% points. Its count includes its share of the bonds, so a formally empty shell has one too.", "Energies are from the Fermi level, and states are counted down to −17 eV. A shell may have gaps between its marks, so its centre is a mean and needn't be a level. Weight in a distant band can pull a mark far out, and the centre too.", "Densities of states are of both spins, and are converged to about 5%, except beside narrow peaks and in dips. Those at the Fermi level are averaged over about 0.1 eV, so beside a steep edge they take in its tail.", "The rest of the states lies in shells that aren't named, such as most elements' outer s, or in no orbital, as between the atoms. Most metals' empty p shells aren't projected on, so their neighbours' counts and shares take in part of that weight.", "These states are calculated without spin–orbit coupling, which would split Bi 6p and Hg 5d."], "values": {"filled_shells": {"Hg 5d": {"electrons_per_atom": 9.9, "centre_eV": -7.16, "lower_mark_eV": -7.3, "upper_mark_eV": -6.9}, "Bi 6s": {"electrons_per_atom": 1.9, "centre_eV": -11.16, "lower_mark_eV": -13.3, "upper_mark_eV": -5.6}, "Bi 6p": {"electrons_per_atom": 3.0, "centre_eV": -3.52, "lower_mark_eV": -8.8, "upper_mark_eV": -1.1}, "As 4s": {"electrons_per_atom": 1.8, "centre_eV": -10.81, "lower_mark_eV": -13.2, "upper_mark_eV": -5.3}, "As 4p": {"electrons_per_atom": 3.7, "centre_eV": -3.14, "lower_mark_eV": -7.3, "upper_mark_eV": -1.0}}, "states_at_the_fermi_level_per_eV_per_atom": 0.27, "mean_states_per_eV_per_atom_in_ranges_from_the_fermi_level": {"−1.5 to 0 eV": 0.34, "−0.3 to 0 eV": 0.26, "0 to 0.3 eV": 0.26, "0 to 1.5 eV": 0.44}, "shares_at_the_fermi_level_percent": {"As 4p": 40, "Bi 6p": 33, "Bi 6s": 4, "As 4s": 3, "Hg 5d": 1, "the rest": 19}, "states_at_the_fermi_level_per_eV_per_atom_of_its_element": {"Hg 5d": 0.007, "Bi 6s": 0.033, "Bi 6p": 0.27, "As 4s": 0.024, "As 4p": 0.32}}, "structure": {"cell": {"a": 4.116, "c": 5.602}, "sites": [["Hg", "1a", 0, 0, 0], ["Bi", "1b", "1/3", "2/3", 0.3952], ["As", "1c", "2/3", "1/3", 0.6705]], "relaxed_in": "r²SCAN+rVV10", "starting_structure": "a calculated one from the Alexandria database"}, "ground_state": {"method": "r²SCAN+rVV10", "program": "our DFT code", "energy_above_hull_meV_per_atom": 84, "magnetic_order": "none"}, "notes_on_the_results": {"notes": ["Within 1.5 eV of the Fermi level the density of states, per eV and atom and averaged over about 0.1 eV, is highest (0.63) at +1.35 eV. Within 1.5 eV of the Fermi level it is lowest (0.25) at +0.05 eV."]}, "run_times": {"this_property": ["Our DFT code, r²SCAN+rVV10 single point with density of states (3 atoms, 700 k-points, 3,888-point k-mesh for the density of states): 23 s on 4 vCPUs (Intel Xeon 6975P-C)."]}}